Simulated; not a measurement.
{"formula": "SrGa4Se7", "space_group": "Pmn2_1", "property": "relaxed structure and formation energy", "method": {"name": "r²SCAN+rVV10", "program": "dft"}, "notes": ["A learned potential took the relaxation's first steps, and DFT finished it. No distortion of lower symmetry was looked for, except any that an order of spins or orbitals brings, so the crystal may be unstable against one.", "The hull is built from a list of measured and predicted phases of these elements, in the same method. Most of those were relaxed by a learned potential and then loosely by DFT, which in a few left the potential's cell as it was.", "A label such as Ga1 counts that element's sites, in the structure's order.", "Our list of phases has no other structure of this formula, so none was compared.", "The gap in r²SCAN+rVV10 is typically 20 to 30% too narrow, by our tests."], "structure": {"cell": {"a": 15.416, "b": 6.497, "c": 6.24}, "sites": [["Sr", "2a", 0, 0.1157, 0], ["Ga", "4b", 0.1211, 0.6608, 0.3009], ["Ga", "4b", 0.2507, 0.8232, 0.8141], ["Se", "2a", 0, 0.8528, 0.4351], ["Se", "4b", 0.1129, 0.6973, 0.9189], ["Se", "4b", 0.1122, 0.3107, 0.4128], ["Se", "4b", 0.2421, 0.1853, 0.9201]], "relaxed_in": "r²SCAN+rVV10", "before_relaxation": {"source": "a calculated one from the Alexandria database", "space_group": "Pmn2_1", "cell": {"a": 15.757, "b": 6.65, "c": 6.449}, "sites": [["Sr", "2a", 0, 0.1017, 0], ["Ga", "4b", 0.1217, 0.6581, 0.2593], ["Ga", "4b", 0.2499, 0.8289, 0.7743], ["Se", "2a", 0, 0.8364, 0.4028], ["Se", "4b", 0.1132, 0.7088, 0.8858], ["Se", "4b", 0.1142, 0.309, 0.3671], ["Se", "4b", 0.2447, 0.1863, 0.8855]]}}, "values": {"formation_energy_eV_per_atom": -0.966, "energy_above_hull_meV_per_atom": 43, "cohesive_energy_eV_per_atom": 3.72, "band_gap_eV": 2.29, "gap_is_direct": false, "least_direct_gap_eV": 2.3, "density_g_per_cm3": 4.89, "volume_Å3_per_atom": 26.04, "magnetic_order": "none", "dimensions_of_bonding": 3, "is_polar": true, "nearest_neighbours_Å": {"Ga–Se": 2.37, "Sr–Se": 3.21}, "neighbours": {"Sr": "8 Se (5 at 3.21 to 3.35 and 3 at 3.79 to 3.92 Å) [4 more Se at 4.19 to 4.24 Å]", "Ga1 and Ga2": "4 Se at 2.37 to 2.46 Å [GaSe₄ tetrahedron, angles 102 to 127°]", "Se1": "2 Ga at 2.40 Å (102° apart) and 2 Sr at 3.21 and 3.92 Å", "Se2 and Se3": "2 Ga at 2.37 to 2.40 Å (103 to 105° apart) and 1 Sr at 3.27 to 3.35 Å", "Se4": "3 Ga (2 at 2.45 and 1 at 2.46 Å) and 1 Sr at 3.79 Å"}, "shortest_distances_of_other_pairs_Å": {"Ga–Ga": 3.71, "Sr–Ga": 3.97}, "lowest_mixture_of_other_formulas": [{"formula": "SrGa2Se4", "space_group": "Fddd", "share_of_atoms": 0.583, "formation_energy_eV_per_atom": -1.235, "structure_is_from": "OQMD"}, {"formula": "Ga2Se3", "space_group": "Cc", "share_of_atoms": 0.417, "formation_energy_eV_per_atom": -0.694, "structure_is_from": "the Materials Project"}], "energy_above_that_mixture_meV_per_atom": 43}, "notes_on_the_results": {"notes": ["Through its 8 Se, Sr shares edges with 6 Ga, and corners with 2 Sr and 6 Ga. Through its 4 Se, Ga1 shares an edge with 1 Sr, and corners with 3 Sr and 5 Ga (Ga–Se–Ga 102 to 106°). Through its 4 Se, Ga2 shares edges with 2 Sr, and corners with 6 Ga (Ga–Se–Ga 103 to 106°).", "The formation energy is relative to fcc Sr (ferromagnetic in r²SCAN+rVV10, unlike the real metal; the moments lower that metal by about 8 meV per Sr atom), α-Ga and trigonal Se.", "No moments survive from a start with parallel spins.", "The band gap is indirect, from a point near k = (0.33, 0, 0) to Γ. At their nearest, the two edges' k-points lie 0.14 Å⁻¹ apart. The least direct gap lies at Γ. Here k is in the reciprocal axes of the conventional cell."], "on_the_method": {"known_error": "On compounds with a large volume per atom in our tests, it missed measured formation enthalpies by 0.06 eV per atom and volumes by 1.7% on average. Its competing phases and elements may have used any of our builds. Put on one zero, their energies agreed within 0.13 meV per atom in nine of ten, but about one magnetic run in fifty ended in another state."}}, "run_times": {"relaxation_and_ground_state": ["The learned potential PET-MAD, first guess at the structure, which DFT may not use (24 atoms): 18 s on 4 vCPUs (AMD EPYC).", "r²SCAN+rVV10 single point, 2 runs (24 atoms): 17 s (18 k-points, spin-polarised) and 22 s (60 k-points) on 16 vCPUs (AMD EPYC).", "r²SCAN+rVV10 relaxation (24 atoms, 18 k-points, 6 steps): 22 s on 16 vCPUs (AMD EPYC).", "r²SCAN+rVV10 single point with band energies, 3 runs (24 atoms, 18 k-points): from 15 s (bands at 7 k-points) to 28 s (bands at 36 k-points) on 16 vCPUs (AMD EPYC), summing to 60 s.", "Together these used 33 vCPU-minutes."]}}